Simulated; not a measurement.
{"formula": "InO(OH)", "space_group": "P2_13", "property": "elastic stiffness", "method": {"name": "r²SCAN, from the stresses under strains of about 1% with the atoms relaxed, at 0 K", "program": "dft", "known_error": "In our tests of r²SCAN on semiconductors and insulators without moments, the bulk modulus was typically 6% from the measured one (167 crystals), and the shear modulus 4%, mostly too high (57)."}, "notes": ["The constants are the independent ones, in Voigt's notation.", "The first three moduli are a polycrystal's, as Hill's means of Reuss's and Voigt's bounds, and they give the sound speeds and the Debye temperature. The hydrostatic bulk modulus is a single crystal's, in the limit of zero pressure. The minimum conductivity is Cahill's estimate of what vibrations alone would carry in the same solid fully disordered, at high temperature, and isn't the crystal's.", "An elastically stable crystal can still have unstable vibrations.", "The remaining notes are on the crystal's structure and ground state.", "The gap of an oxide of Zn, Cd, In or tetravalent Sn in r²SCAN is often half the real one."], "values": {"bulk_modulus_GPa": 155, "shear_modulus_GPa": 76.4, "young_modulus_GPa": 197, "poisson_ratio": 0.29, "elastically_stable": true, "elastic_constants_GPa": {"C11": 262, "C12": 102, "C44": 73.9}, "density_g_per_cm3": 6.44, "hydrostatic_bulk_modulus_GPa": 155, "bulk_modulus_bounds_GPa": [155, 155], "shear_modulus_bounds_GPa": [76.3, 76.4], "universal_anisotropy_index": 0.01, "bulk_over_shear_modulus": 2.03, "young_moduli_along_x_y_z_GPa": [205, 205, 205], "linear_compressibilities_along_x_y_z_per_TPa": [2.15, 2.15, 2.15], "longitudinal_sound_speed_km_per_s": 6.32, "transverse_sound_speed_km_per_s": 3.44, "mean_sound_speed_km_per_s": 3.84, "debye_temperature_K": 539, "minimum_lattice_thermal_conductivity_W_per_m_K": 1.6}, "measured": ["Measured on InOOH (Pmn21): density 6.25 g/cm³ (X-ray density)."], "structure": {"cell": {"a": 5.343}, "sites": [["In", "4a", 0.011, 0.011, 0.011], ["O", "4a", 0.3628, 0.3628, 0.3628], ["O", "4a", 0.6355, 0.6355, 0.6355], ["H", "4a", 0.4742, 0.4742, 0.4742]], "relaxed_in": "r²SCAN", "starting_structure": "a calculated one from the Open Quantum Materials Database"}, "ground_state": {"method": "r²SCAN", "program": "dft", "energy_above_hull_meV_per_atom": 35, "magnetic_order": "none"}, "notes_on_the_results": {"notes": ["The remaining notes are on the crystal's structure and ground state.", "The crystal lies 35 meV per atom above another structure of this formula, a measured one (COD 1527723) in space group Pmn2_1."]}, "run_times": {"this_property": ["r²SCAN relaxation in a fixed cell for the elastic constants, 2 runs (16 atoms, 128 k-points, 5 steps): 12 to 13 s each on 16 vCPUs (AMD EPYC)."]}}